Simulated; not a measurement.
{"formula": "UNSe", "space_group": "P4/nmm", "property": "magnetic ground state among collinear orders", "method": {"name": "r²SCAN", "program": "dft", "known_error": "On compounds of Ce, Yb and the actinides in our tests, it told rightly whether a magnet has a net moment or is an antiferromagnet in 29 of 41, and gave moments to 30 of 43 that have no magnetic order. Its competing phases and elements may have used any of our builds. Put on one zero, their energies agreed within 0.13 meV per atom in nine of ten, but about one magnetic run in fifty ended in another state."}, "notes": ["The moments are spins alone, and a site's is that within a sphere whose radius is about 0.4 of its atom's shortest bond.", "The values with spin–orbit coupling rest on a further run, with no atom moved and the spins started along c. All the others leave it out. A small change in an actinide's spin doesn't show that the coupling matters little.", "The polarisation is averaged over about 0.1 eV.", "A partly filled 5f shell has several states in r²SCAN, and a calculation can end in one that is up to 0.1 eV per atom above the lowest, with another gap and another ranking of the magnetic orders. In our tests, r²SCAN's volumes for metals with moments on uranium ran from 4% too small to 7% too large. In our tests against measurement, r²SCAN bound U₂N₃ too strongly, by 0.12 to 0.15 eV per atom, though it had UN's formation energy right.", "The moments on uranium are the spins alone, without the orbital moment, which opposes the spin and is usually as large or larger. The real moments on uranium, and their order, may be quite different, and in many such metals they vanish.", "The fillings of the 5f orbitals in these states weren't compared, so some of the difference between them may not be a coupling of the spins.", "r²SCAN can give a metal moments that are too large, or that the real one lacks, and can choose the wrong order."], "caution": "Some of these results are doubtful; see the notes after them.", "values": {"magnetic_order": "ferromagnetic", "kind_of_order_is_decided_in_this_method": true, "net_moment_μB_per_formula_unit": 1.0, "magnetisation_T": 0.22, "site_moments_μB": {"U": 1.06, "N": -0.15, "Se": -0.18}, "spin_polarisation_at_fermi_level_percent": 100, "whole_band_gap_of_the_insulating_spin_eV": 0.59, "with_spin_orbit": {"sizes_of_spin_moments_μB": {"U": 0.89, "Se": 0.14}, "net_spin_moment_μB_per_formula_unit": 0.85}, "without_it_on_the_same_k_points": {"sizes_of_spin_moments_μB": {"U": 1.07, "Se": 0.18}, "net_spin_moment_μB_per_formula_unit": 1.0}, "list_of_orders": [{"order": "parallel spins", "energy_meV_per_magnetic_atom": 0}, {"order": "spins opposed in none of the U–U pairs at 3.63 Å, all at 5.46 Å and all at 7.17 Å", "energy_meV_per_magnetic_atom": 26}, {"order": "spins opposed in half of the U–U pairs at 3.63 Å, half at 5.46 Å and all at 7.17 Å", "energy_meV_per_magnetic_atom": 43}, {"order": "spins opposed in half of the U–U pairs at 3.63 Å, half at 5.46 Å and none at 7.17 Å", "energy_meV_per_magnetic_atom": 43}, {"order": "spins opposed in all of the U–U pairs at 3.63 Å, all at 5.46 Å and none at 7.17 Å", "energy_meV_per_magnetic_atom": 93}]}, "structure": {"origin_choice": 2, "cell": {"a": 3.815, "c": 7.169}, "sites": [["U", "2c", 0.25, 0.25, 0.1691], ["N", "2a", 0.75, 0.25, 0], ["Se", "2c", 0.25, 0.25, 0.6352]], "relaxed_in": "r²SCAN", "starting_structure": "a calculated one from the Alexandria database"}, "ground_state": {"method": "r²SCAN", "program": "dft", "energy_above_hull_meV_per_atom": 0}, "notes_on_the_results": {"notes": ["By their coarse meshes of k-points, the list's energies can be several meV off.", "This is the lowest state found from ten collinear starts. The list's distances and energies, per U, are from rougher runs with fewer k-points, on the structure relaxed from parallel spins. With the two compared states relaxed and with the full k-points, the best other state lies 25 meV per U higher. The list leaves out further states, from +47 up.", "It is a half-metal, with its gap in the minority spin. DFT can miss strong correlation in the 5f bands of uranium, so the real states at the Fermi level may be quite different.", "Spin–orbit coupling takes the ground state's density of states at the Fermi level from 0.53 to 0.77 per eV per atom. So large a change may come from a sharp peak, and is then unreliable."]}}